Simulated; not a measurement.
{"formula": "SnMo5O8", "space_group": "P2_1/c", "property": "magnetic ground state among collinear orders", "method": {"name": "r²SCAN+U (U = 2.7 eV on Mo)", "program": "our DFT code", "known_error": "On oxides and halides with a U in our tests, it told rightly whether a magnet has a net moment or is an antiferromagnet in 158 of 184, missed measured ordered moments by 0.3 μB on average, and gave an order to 10 of 11 that really have none. Its competing phases and elements may have used any of our builds. Put on one zero, their energies agreed within 0.13 meV per atom in nine of ten, but about one magnetic run in fifty ended in another state."}, "notes": ["The moments are spins alone, and a site's is that within a sphere whose radius is about 0.4 of its atom's shortest bond. That holds only a third to three quarters of a 4d or 5d ion's spin.", "A label such as Mo1 counts that element's sites, in the structure's order.", "The values with spin–orbit coupling rest on a further run, with no atom moved and the spins started along c. All the others leave it out.", "In r²SCAN+U, our DFT code puts Mo₂O₃, of which our lists have no measured sample, 0.2 eV per Mo below a mixture of Mo and MoO₂, with the metal at its fitted energy. VASP, whose U acts on other orbitals, puts it 0.1 eV above. So the energy of a reaction in which trivalent Mo changes its valence is unsure by a few tenths of an eV per Mo, which can bear on the energy above the hull.", "The gap in r²SCAN+U may be too narrow, but a U on Mo or W can also open a gap in a crystal that is really a metal."], "caution": "Some of these results are doubtful; see the notes after them.", "structure": {"cell": {"a": 8.017, "b": 9.545, "c": 10.185, "beta": 109.49}, "sites": [["Sn", "4e", 0.1997, 0.0449, 0.4748], ["Mo", "4e", 0.1213, 0.6266, 0.4791], ["Mo", "4e", 0.0973, 0.1226, 0.8074], ["Mo", "4e", 0.2984, 0.6403, 0.2816], ["Mo", "4e", 0.3056, 0.1212, 0.122], ["Mo", "4e", 0.511, 0.6265, 0.588], ["O", "4e", 0.096, 0.5086, 0.1419], ["O", "4e", 0.1016, 0.7355, 0.818], ["O", "4e", 0.0913, 0.2365, 0.983], ["O", "4e", 0.0937, 0.0011, 0.1444], ["O", "4e", 0.2965, 0.2447, 0.7774], ["O", "4e", 0.3128, 0.754, 0.1175], ["O", "4e", 0.4889, -0.0068, 0.7517], ["O", "4e", 0.4923, 0.2532, 0.5807]], "relaxed_in": "r²SCAN+U (U = 2.7 eV on Mo)", "starting_structure": "a calculated one from the Open Quantum Materials Database"}, "values": {"magnetic_order": "antiferromagnetic", "kind_of_order_is_decided_in_this_method": false, "net_moment_μB_per_formula_unit": 0.0, "site_moments_μB": {"Mo1": [1.37, -1.37], "Mo2": [1.3, -1.3], "Mo3": [1.33, -1.33], "Mo4": [1.33, -1.33], "Mo5": [1.19, -1.19]}, "with_spin_orbit": {"sizes_of_spin_moments_μB": {"Mo": {"from": 1.19, "to": 1.37}}}, "without_it_on_the_same_k_points": {"sizes_of_spin_moments_μB": {"Mo": {"from": 1.19, "to": 1.37}}}, "list_of_orders": [{"order": "spins opposed in all of the Mo1–Mo3 pairs at 2.83 Å, all of the Mo1–Mo4 pairs at 2.94 Å, all of the Mo4–Mo5 pairs at 2.94 Å, all of the Mo2–Mo3 pairs at 3.00 Å, none of the Mo1–Mo2 pairs at 3.72 Å, all of the Mo2–Mo3 pairs at 3.78 Å and all of the Mo2–Mo4 pairs at 4.21 Å", "energy_meV_per_magnetic_atom": -400}, {"order": "spins opposed in all of the Mo1–Mo3 pairs at 2.83 Å, all of the Mo1–Mo4 pairs at 2.94 Å, all of the Mo4–Mo5 pairs at 2.94 Å, all of the Mo2–Mo3 pairs at 3.00 Å, none of the Mo1–Mo2 pairs at 3.72 Å, all of the Mo2–Mo3 pairs at 3.78 Å and none of the Mo2–Mo4 pairs at 4.21 Å", "energy_meV_per_magnetic_atom": -397}, {"order": "spins opposed in all of the Mo1–Mo3 pairs at 2.83 Å, all of the Mo1–Mo4 pairs at 2.94 Å, all of the Mo4–Mo5 pairs at 2.94 Å, all of the Mo2–Mo3 pairs at 3.00 Å, all of the Mo1–Mo2 pairs at 3.72 Å, none of the Mo2–Mo3 pairs at 3.78 Å and none of the Mo2–Mo4 pairs at 4.21 Å", "energy_meV_per_magnetic_atom": -394}, {"order": "the ground state's order (spins opposed in all of the Mo1–Mo3 pairs at 2.83 Å, all of the Mo1–Mo4 pairs at 2.94 Å, none of the Mo4–Mo5 pairs at 2.94 Å, none of the Mo2–Mo3 pairs at 3.00 Å, none of the Mo1–Mo2 pairs at 3.72 Å, all of the Mo2–Mo3 pairs at 3.78 Å and all of the Mo2–Mo4 pairs at 4.21 Å)", "energy_meV_per_magnetic_atom": -325}, {"order": "parallel spins", "energy_meV_per_magnetic_atom": 0}]}, "ground_state": {"method": "r²SCAN+U", "program": "our DFT code", "energy_above_hull_meV_per_atom": 259}, "notes_on_the_results": {"notes": ["By their coarse meshes of k-points, the list's energies can be several meV off.", "Started from a learned potential's guess instead, DFT relaxes the crystal into another form, with space group P2_1/c and 13.43 Å³ per atom, which is 26 meV per atom lower, and which the energy above the hull doesn't count. That form is antiferromagnetic, with moments of up to 1.50 μB within atomic spheres.", "The magnetic order is undecided, since a last start reached a state below the one that is given, and no other orders were tried there. Spins are opposed in all of the Mo1–Mo3 pairs at 2.83 Å and in all of the Mo1–Mo4 pairs at 2.91 Å. The pairs that O bridges at over 140° are Mo–O–Mo at 4.23 Å (173°), all opposed.", "This is the lowest state, but for one that is told of below, found from 91 collinear starts. The list's distances and energies, per Mo, are from rougher runs with fewer k-points, on one structure from earlier in the search, far from the final one. With the two compared states relaxed and with the full k-points, this state lies 251 meV per Mo below the state without moments. The order that is lowest in the list has no final run to set against this one, so the pattern of the opposed spins is in doubt. The list leaves out further states, from −338 up. In the list, the state at 0 is a metal.", "Relaxed from the opposed order's symmetrised structure and larger moments, the crystal reaches a state with opposed spins that lies 26 meV per Mo below the state that is given, with a gap of about 0.9 eV. That shifts atoms by up to 0.27 Å, and the gain includes any tilts or other moves that come with it. So it would distort, and the values are the undistorted crystal's.", "The electrons with a U may settle in several states, and this is the lowest that a search found in this cell.", "A U works against bonds between atoms of Mo or W, and favours moments in their place. In our tests the U stretched the Mo–Mo pairs of four halides 0.6 to 0.7 Å beyond their measured lengths, which r²SCAN alone missed by 0.2 to 0.3. It stretched two other crystals' by 0.2, and left several as they were. In this crystal, atoms of Mo or W have moments, and their polyhedra share edges or faces. Not all such neighbours really bond. But if these do, their moments, their couplings and the gap may be false, and a form with shorter bonds may be more stable. An oxide may also seem much more stable than it is: of 36 with such moments, the U lowered the energy above the hull in 28, and by over 100 meV per atom in 11."]}}